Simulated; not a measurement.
{"material": "Co(0001) on LaGaO₃(100) (orthorhombic perovskite structure)", "family": "metal films on oxides and halides", "design": {"metal": "Co(0001)", "substrate": "LaGaO3(100)"}, "interface": "Co(0001) on LaGaO₃(100) (orthorhombic perovskite structure)", "metal_structure": "hcp", "model": "A clean film on a clean face, at 0 K. It is strained to a common cell with at least six of its atoms to a layer, and never to a smaller one or a multiple of that, even where the two lattices match, so it usually meets the face at many different sites. The work of adhesion is the work to part them, or twice the metal's surface energy if that is less. The contact angle follows from it by the Young–Dupré equation.", "method": "r²SCAN+rVV10 with PAW at 450 eV, in the DFT code. The learned potential PET-MAD searched for the face's reconstruction and the film's placing, and DFT relaxed the lowest that it found, with the ceramic's lower half held and the film's outer layers rigid. There is no dipole correction. Each material's crystal and surface energy, and an insulator's band edges, were calculated once beforehand, and aren't among this design's timed runs.", "check_against_measurements": {"summary": "The work of adhesion was compared with published wetting, mostly read at second hand (Harding 1970, Ogino 1973, Li 1992, Gladkikh 2015, and others). Nearly all is of liquid drops, whose works were divided by 0.78, the median ratio of the liquids' measured tensions to the calculated surface energies. On 46 pairs, changes were 0.73 J/m² off, against 0.84 for predicting none, but changes of substrate alone were no better than predicting none, and Fe, Co and Ni on silica came out about 1 J/m² too low. So the least change is supported only for a change of metal. A single contact angle, fitted to all pairs, does better, at 0.60. Pairs that reacted in the laboratory were left out, though some are allowed here, such as Ti on MgO. The angle was not scored, and the height and the barrier are unchecked. Three pairs that were found later, on Y₂O₃ and BaTiO₃, were missed by 0.4 to 0.6 J/m², and leave those figures nearly as they are. Only 16 of the listed crystals were compared, so the rest are unchecked, as are films of Sb, Bi and compounds.", "properties": {"work of adhesion": {"bar": "missed, with an error in a change of 0.73 J/m² where at most 0.45 was allowed, and 73% of signs right where 80% were needed", "least_change_taken_as_resolved": "0.8 J/m²"}}, "failed": {"a work of adhesion's change between two substrates": "an error in a change of 0.68 J/m², against a bar of 0.45 and 0.60 for predicting no change"}}, "warnings": ["The pair was screened for reactions by a potential with no spin, which can miss this metal's."], "work_of_adhesion_J_per_m2": 1.67, "work_to_part_J_per_m2": 1.67, "work_to_part_before_sides_relax_J_per_m2": 3.32, "work_to_part_by_PET_MAD_J_per_m2": 1.79, "given_back_as_sides_relax_J_per_m2": {"film": 0.14, "ceramic": 1.52}, "contact_angle_degrees": 110, "metal_surface_energy_J_per_m2": 2.55, "ceramic_surface_energy_mean_of_both_faces_J_per_m2": 1.59, "first_layer_above_highest_ceramic_atom_angstrom": 1.3, "first_layer_to_nearest_ceramic_atom": {"Co–O": {"least_angstrom": 1.93, "mean_angstrom": 2.26, "film_atoms": 24, "film_atoms_near_the_least": 17, "near_means_within_angstrom": 0.35}, "Co–La": {"least_angstrom": 2.94, "mean_angstrom": 3.44, "film_atoms": 24, "film_atoms_near_the_least": 9, "near_means_within_angstrom": 0.35}, "Co–Ga": {"least_angstrom": 2.48, "mean_angstrom": 3.14, "film_atoms": 24, "film_atoms_near_the_least": 6, "near_means_within_angstrom": 0.35}}, "in_the_top_angstrom_of_a_cell_of_the_bare_face": "3 O and 1 La", "area_angstrom2": 128.1, "film_principal_strains": [0.0489, -0.0323], "angle_as_laid_between_film_shortest_in_plane_bond_and_face_shortest_repeat_degrees": 32.0, "k_mesh": [3, 2, 1], "electron_barrier_with_HSE06_edges_eV": 2.02, "ceramic_HSE06_gap_on_its_mesh_eV": 5.53, "barrier_range_over_the_middle_atoms_eV": 0.39, "barrier_definition": "The bulk's HSE06 conduction edge, lined up on the electrostatic potential at the slab's middle atoms, less the slab's r²SCAN+rVV10 Fermi level. The range is the span of those atoms' line-ups. That span is between single sites of a thin, relaxed slab, and isn't the mean's error. In 173 test designs the innermost atoms alone moved the mean by at most about 0.25 eV.", "bulk_HSE06_and_r2SCAN_edges_seconds_on_16_CPUs": 175, "crystals": ["LaGaO₃ is indexed in Pnma, with a = 5.481 Å, b = 7.755 Å, c = 5.508 Å, as DFT relaxed it. It started from the Crystallography Open Database's entry 1526869, which PET-MAD relaxed first."], "structure_relaxed_by_PET_MAD": {"cell_angstrom": [[-7.755, 0.0, 0.0], [0.0, -16.523, 0.0], [0.0, 0.0, 28.654]], "elements": ["O", "O", "O", "O", "O", "O", "La", "La", "La", "O", "O", "O", "Ga", "Ga", "Ga", "Ga", "Ga", "Ga", "O", "O", "O", "La", "La", "La", "O", "O", "O", "O", "O", "O", "O", "O", "O", "O", "O", "O", "La", "La", "La", "O", "O", "O", "Ga", "Ga", "Ga", "Ga", "Ga", "Ga", "O", "O", "O", "La", "La", "La", "O", "O", "O", "O", "O", "O", "O", "O", "O", "O", "O", "O", "La", "La", "La", "O", "O", "O", "Ga", "Ga", "Ga", "Ga", "Ga", "Ga", "O", "O", "O", "La", "La", "La", "O", "O", "O", "O", "O", "O", "O", "O", "O", "O", "O", "O", "La", "La", "La", "O", "O", "O", "Ga", "Ga", "Ga", "Ga", "Ga", "Ga", "O", "O", "O", "La", "La", "La", "O", "O", "O", "O", "O", "O", "Co", "Co", "Co", "Co", "Co", "Co", "Co", "Co", "Co", "Co", "Co", "Co", "Co", "Co", "Co", "Co", "Co", "Co", "Co", "Co", "Co", "Co", "Co", "Co", "Co", "Co", "Co", "Co", "Co", "Co", "Co", "Co", "Co", "Co", "Co", "Co", "Co", "Co", "Co", "Co", "Co", "Co", "Co", "Co", "Co", "Co", "Co", "Co", "Co", "Co", "Co", "Co", "Co", "Co", "Co", "Co", "Co", "Co", "Co", "Co", "Co", "Co", "Co", "Co", "Co", "Co", "Co", "Co", "Co", "Co", "Co", "Co", "Co", "Co", "Co", "Co", "Co", "Co", "Co", "Co", "Co", "Co", "Co", "Co", "Co", "Co", "Co", "Co", "Co", "Co", "Co", "Co", "Co", "Co", "Co", "Co"], "positions_angstrom": [[-3.956, -9.278, 5.5], [-3.956, -3.77, 5.5], [-3.956, -14.785, 5.5], [-7.678, -9.276, 5.5], [-7.678, -3.769, 5.5], [-7.678, -14.784, 5.5], [-1.939, -8.378, 6.322], [-1.939, -2.87, 6.322], [-1.939, -13.886, 6.322], [-5.818, -5.89, 6.349], [-5.818, -0.383, 6.349], [-5.818, -11.398, 6.349], [-7.688, -10.859, 6.534], [-7.688, -5.351, 6.534], [-7.688, -16.366, 6.534], [-3.948, -10.859, 6.534], [-3.948, -5.351, 6.534], [-3.948, -16.366, 6.534], [-1.939, -10.858, 6.51], [-1.939, -5.35, 6.51], [-1.939, -16.366, 6.51], [-5.817, -8.298, 6.552], [-5.817, -2.79, 6.552], [-5.817, -13.805, 6.552], [-3.663, -7.027, 7.59], [-3.663, -1.52, 7.59], [-3.663, -12.535, 7.59], [-0.216, -7.027, 7.591], [-0.216, -1.52, 7.591], [-0.216, -12.535, 7.591], [-4.142, -9.834, 8.124], [-4.142, -4.327, 8.124], [-4.142, -15.342, 8.124], [-7.49, -9.834, 8.124], [-7.49, -4.326, 8.124], [-7.49, -15.342, 8.124], [-1.939, -5.577, 9.069], [-1.939, -0.07, 9.069], [-1.939, -11.085, 9.069], [-5.817, -7.89, 9.191], [-5.817, -2.382, 9.191], [-5.817, -13.397, 9.191], [-7.738, -8.243, 9.205], [-7.738, -2.735, 9.205], [-7.738, -13.75, 9.205], [-3.896, -8.243, 9.205], [-3.896, -2.735, 9.205], [-3.896, -13.75, 9.205], [-1.939, -8.593, 9.18], [-1.939, -3.085, 9.18], [-1.939, -14.1, 9.18], [-5.817, -11.009, 9.418], [-5.817, -5.502, 9.418], [-5.817, -16.517, 9.418], [-3.596, -6.764, 10.479], [-3.596, -1.256, 10.479], [-3.596, -12.271, 10.479], [-0.282, -6.764, 10.479], [-0.282, -1.256, 10.479], [-0.282, -12.271, 10.479], [-4.115, -9.466, 10.807], [-4.114, -3.967, 10.795], [-4.094, -14.974, 10.827], [-7.527, -9.468, 10.815], [-7.517, -3.972, 10.77], [-7.512, -14.974, 10.778], [-1.946, -8.229, 11.935], [-1.928, -2.741, 11.895], [-1.942, -13.738, 11.905], [-5.832, -5.847, 11.948], [-5.809, -0.305, 11.952], [-5.817, -11.333, 11.955], [-0.025, -11.004, 11.964], [-0.028, -5.483, 11.96], [-0.012, -16.496, 11.964], [-3.864, -11.001, 11.974], [-3.875, -5.507, 11.966], [-3.847, -16.536, 11.962], [-1.948, -10.686, 12.039], [-1.948, -5.193, 12.026], [-1.932, -16.18, 12.026], [-5.826, -8.309, 12.15], [-5.814, -2.792, 12.114], [-5.802, -13.824, 12.118], [-3.699, -6.974, 13.33], [-3.678, -1.509, 13.19], [-3.7, -12.464, 13.359], [-0.201, -6.891, 13.381], [-0.166, -1.388, 13.374], [-0.198, -12.471, 13.268], [-4.118, -9.755, 13.532], [-4.144, -4.299, 13.511], [-4.064, -15.32, 13.637], [-7.547, -9.777, 13.576], [-7.512, -4.154, 13.454], [-7.478, -15.251, 13.466], [-1.973, -5.528, 14.521], [-1.933, -0.0, 14.529], [-1.949, -11.026, 14.528], [-5.847, -7.995, 14.585], [-5.762, -2.498, 14.611], [-5.85, -13.528, 14.561], [-0.041, -8.33, 14.961], [-0.065, -2.762, 14.858], [-0.006, -13.807, 14.753], [-3.873, -8.322, 14.875], [-3.845, -2.813, 14.775], [-3.849, -13.858, 14.954], [-1.94, -8.579, 14.484], [-1.964, -3.112, 14.422], [-1.893, -14.063, 14.495], [-5.823, -11.132, 14.578], [-5.901, -5.588, 14.583], [-5.807, -0.121, 14.626], [-3.924, -5.711, 16.104], [-3.557, -1.167, 15.834], [-3.895, -11.016, 16.105], [-0.075, -4.926, 16.056], [-0.027, 0.441, 16.126], [-0.07, -11.841, 16.022], [-0.074, -2.19, 17.274], [-2.684, -2.128, 17.282], [-1.324, -4.213, 17.331], [-0.084, -6.382, 17.206], [-5.325, -2.211, 17.355], [-3.948, -4.19, 17.151], [-2.683, -6.334, 17.36], [-1.346, -8.38, 17.29], [-0.051, -10.39, 17.214], [-6.582, -4.239, 17.324], [-5.163, -6.316, 17.398], [-3.925, -8.378, 17.329], [-2.662, -10.405, 17.379], [-1.29, -12.524, 17.331], [-0.025, -14.568, 17.187], [-6.509, -8.371, 17.284], [-5.178, -10.403, 17.359], [-3.907, -12.551, 17.139], [-2.692, -14.56, 17.317], [-1.277, -16.608, 17.428], [-6.592, -12.506, 17.356], [-5.177, -14.555, 17.323], [-3.982, -16.632, 17.305], [-6.538, -16.64, 17.414], [-1.383, -1.557, 19.226], [-3.97, -1.559, 19.247], [-2.67, -3.599, 19.158], [-1.353, -5.675, 19.229], [-6.518, -1.555, 19.246], [-5.221, -3.636, 19.19], [-3.926, -5.675, 19.315], [-2.617, -7.746, 19.233], [-1.321, -9.798, 19.202], [-0.067, -3.599, 19.272], [-6.544, -5.688, 19.23], [-5.252, -7.748, 19.236], [-3.936, -9.801, 19.298], [-2.634, -11.886, 19.231], [-1.343, -13.956, 19.195], [-0.066, -7.748, 19.17], [-6.543, -9.796, 19.188], [-5.229, -11.884, 19.221], [-3.928, -13.918, 19.205], [-2.679, -15.998, 19.216], [-0.064, -11.867, 19.293], [-6.527, -13.944, 19.201], [-5.21, -15.979, 19.221], [-0.06, -16.002, 19.34], [-0.063, -2.193, 21.15], [-2.648, -2.193, 21.15], [-1.355, -4.258, 21.15], [-0.063, -6.323, 21.15], [-5.233, -2.193, 21.15], [-3.94, -4.258, 21.15], [-2.648, -6.323, 21.15], [-1.355, -8.389, 21.15], [-0.063, -10.454, 21.15], [-6.526, -4.258, 21.15], [-5.233, -6.323, 21.15], [-3.94, -8.389, 21.15], [-2.648, -10.454, 21.15], [-1.355, -12.519, 21.15], [-0.063, -14.585, 21.15], [-6.526, -8.389, 21.15], [-5.233, -10.454, 21.15], [-3.94, -12.519, 21.15], [-2.648, -14.585, 21.15], [-1.355, -16.65, 21.15], [-6.526, -12.519, 21.15], [-5.233, -14.585, 21.15], [-3.94, -16.65, 21.15], [-6.526, -16.65, 21.15], [-1.355, -1.504, 23.154], [-3.94, -1.504, 23.154], [-2.648, -3.57, 23.154], [-1.355, -5.635, 23.154], [-6.526, -1.504, 23.154], [-5.233, -3.57, 23.154], [-3.94, -5.635, 23.154], [-2.648, -7.7, 23.154], [-1.355, -9.766, 23.154], [-0.063, -3.57, 23.154], [-6.526, -5.635, 23.154], [-5.233, -7.7, 23.154], [-3.94, -9.766, 23.154], [-2.648, -11.831, 23.154], [-1.355, -13.896, 23.154], [-0.063, -7.7, 23.154], [-6.526, -9.766, 23.154], [-5.233, -11.831, 23.154], [-3.94, -13.896, 23.154], [-2.648, -15.962, 23.154], [-0.063, -11.831, 23.154], [-6.526, -13.896, 23.154], [-5.233, -15.962, 23.154], [-0.063, -15.962, 23.154]]}, "structure_relaxed_by_DFT": {"cell_angstrom": [[-7.755, 0.0, 0.0], [0.0, -16.523, 0.0], [0.0, 0.0, 28.654]], "elements": ["O", "O", "O", "O", "O", "O", "La", "La", "La", "O", "O", "O", "Ga", "Ga", "Ga", "Ga", "Ga", "Ga", "O", "O", "O", "La", "La", "La", "O", "O", "O", "O", "O", "O", "O", "O", "O", "O", "O", "O", "La", "La", "La", "O", "O", "O", "Ga", "Ga", "Ga", "Ga", "Ga", "Ga", "O", "O", "O", "La", "La", "La", "O", "O", "O", "O", "O", "O", "O", "O", "O", "O", "O", "O", "La", "La", "La", "O", "O", "O", "Ga", "Ga", "Ga", "Ga", "Ga", "Ga", "O", "O", "O", "La", "La", "La", "O", "O", "O", "O", "O", "O", "O", "O", "O", "O", "O", "O", "La", "La", "La", "O", "O", "O", "Ga", "Ga", "Ga", "Ga", "Ga", "Ga", "O", "O", "O", "La", "La", "La", "O", "O", "O", "O", "O", "O", "Co", "Co", "Co", "Co", "Co", "Co", "Co", "Co", "Co", "Co", "Co", "Co", "Co", "Co", "Co", "Co", "Co", "Co", "Co", "Co", "Co", "Co", "Co", "Co", "Co", "Co", "Co", "Co", "Co", "Co", "Co", "Co", "Co", "Co", "Co", "Co", "Co", "Co", "Co", "Co", "Co", "Co", "Co", "Co", "Co", "Co", "Co", "Co", "Co", "Co", "Co", "Co", "Co", "Co", "Co", "Co", "Co", "Co", "Co", "Co", "Co", "Co", "Co", "Co", "Co", "Co", "Co", "Co", "Co", "Co", "Co", "Co", "Co", "Co", "Co", "Co", "Co", "Co", "Co", "Co", "Co", "Co", "Co", "Co", "Co", "Co", "Co", "Co", "Co", "Co", "Co", "Co", "Co", "Co", "Co", "Co"], "positions_angstrom": [[-3.956, -9.278, 5.5], [-3.956, -3.77, 5.5], [-3.956, -14.785, 5.5], [-7.678, -9.276, 5.5], [-7.678, -3.769, 5.5], [-7.678, -14.784, 5.5], [-1.939, -8.378, 6.322], [-1.939, -2.87, 6.322], [-1.939, -13.886, 6.322], [-5.818, -5.89, 6.349], [-5.818, -0.383, 6.349], [-5.818, -11.398, 6.349], [-7.688, -10.859, 6.534], [-7.688, -5.351, 6.534], [-7.688, -16.366, 6.534], [-3.948, -10.859, 6.534], [-3.948, -5.351, 6.534], [-3.948, -16.366, 6.534], [-1.939, -10.858, 6.51], [-1.939, -5.35, 6.51], [-1.939, -16.366, 6.51], [-5.817, -8.298, 6.552], [-5.817, -2.79, 6.552], [-5.817, -13.805, 6.552], [-3.663, -7.027, 7.59], [-3.663, -1.52, 7.59], [-3.663, -12.535, 7.59], [-0.216, -7.027, 7.591], [-0.216, -1.52, 7.591], [-0.216, -12.535, 7.591], [-4.142, -9.834, 8.124], [-4.142, -4.327, 8.124], [-4.142, -15.342, 8.124], [-7.49, -9.834, 8.124], [-7.49, -4.326, 8.124], [-7.49, -15.342, 8.124], [-1.939, -5.577, 9.069], [-1.939, -0.07, 9.069], [-1.939, -11.085, 9.069], [-5.817, -7.89, 9.191], [-5.817, -2.382, 9.191], [-5.817, -13.397, 9.191], [-7.738, -8.243, 9.205], [-7.738, -2.735, 9.205], [-7.738, -13.75, 9.205], [-3.896, -8.243, 9.205], [-3.896, -2.735, 9.205], [-3.896, -13.75, 9.205], [-1.939, -8.593, 9.18], [-1.939, -3.085, 9.18], [-1.939, -14.1, 9.18], [-5.817, -11.009, 9.418], [-5.817, -5.502, 9.418], [-5.817, -16.517, 9.418], [-3.596, -6.764, 10.479], [-3.596, -1.256, 10.479], [-3.596, -12.271, 10.479], [-0.282, -6.764, 10.479], [-0.282, -1.256, 10.479], [-0.282, -12.271, 10.479], [-4.13, -9.471, 10.778], [-4.138, -3.964, 10.772], [-4.111, -14.972, 10.812], [-7.513, -9.471, 10.796], [-7.501, -3.971, 10.746], [-7.505, -14.985, 10.74], [-1.95, -8.231, 11.924], [-1.912, -2.735, 11.884], [-1.93, -13.742, 11.906], [-5.829, -5.843, 11.931], [-5.81, -0.306, 11.929], [-5.81, -11.354, 11.929], [-0.019, -10.996, 11.962], [-0.022, -5.473, 11.97], [-0.014, -16.487, 11.957], [-3.866, -10.994, 11.977], [-3.871, -5.492, 11.961], [-3.85, -16.514, 11.961], [-1.949, -10.675, 12.013], [-1.946, -5.154, 11.992], [-1.936, -16.178, 12.008], [-5.82, -8.298, 12.137], [-5.828, -2.782, 12.101], [-5.82, -13.811, 12.102], [-3.682, -6.942, 13.306], [-3.69, -1.497, 13.15], [-3.694, -12.479, 13.352], [-0.222, -6.882, 13.354], [-0.147, -1.371, 13.373], [-0.208, -12.486, 13.197], [-4.159, -9.728, 13.48], [-4.173, -4.242, 13.462], [-4.055, -15.327, 13.63], [-7.497, -9.781, 13.545], [-7.491, -4.105, 13.408], [-7.5, -15.21, 13.392], [-1.969, -5.512, 14.536], [-1.91, 0.002, 14.546], [-1.923, -11.038, 14.532], [-5.853, -7.948, 14.585], [-5.736, -2.535, 14.797], [-5.87, -13.582, 14.592], [-0.042, -8.32, 14.884], [-0.084, -2.789, 14.906], [-0.012, -13.774, 14.73], [-3.855, -8.307, 14.834], [-3.824, -2.733, 14.652], [-3.844, -13.845, 14.926], [-1.932, -8.62, 14.398], [-1.983, -3.112, 14.412], [-1.872, -14.074, 14.555], [-5.804, -11.144, 14.605], [-5.86, -5.552, 14.599], [-5.851, -0.087, 14.618], [-3.888, -5.571, 16.063], [-3.644, -1.194, 15.852], [-3.838, -10.985, 16.021], [-0.028, -4.88, 15.964], [0.02, 0.68, 16.017], [-0.064, -11.976, 15.903], [-0.039, -2.138, 17.324], [-2.525, -2.15, 17.304], [-1.243, -4.239, 17.443], [-0.026, -6.394, 17.239], [-5.305, -2.22, 17.06], [-3.856, -4.162, 17.391], [-2.638, -6.322, 17.45], [-1.339, -8.351, 17.209], [0.002, -10.321, 17.296], [-6.563, -4.28, 17.468], [-5.112, -6.309, 17.493], [-3.843, -8.352, 17.314], [-2.634, -10.421, 17.486], [-1.241, -12.504, 17.447], [0.021, -14.552, 17.448], [-6.386, -8.364, 17.168], [-5.092, -10.412, 17.459], [-3.85, -12.545, 17.179], [-2.591, -14.538, 17.39], [-1.241, -16.607, 17.487], [-6.516, -12.493, 17.444], [-5.14, -14.508, 17.39], [-3.901, -16.574, 17.419], [-6.472, -16.604, 17.489], [-1.293, -1.692, 19.333], [-3.901, -1.725, 19.242], [-2.573, -3.77, 19.362], [-1.25, -5.852, 19.32], [-6.415, -1.697, 19.258], [-5.182, -3.767, 19.317], [-3.872, -5.828, 19.434], [-2.559, -7.922, 19.31], [-1.279, -10.002, 19.364], [-0.004, -3.72, 19.398], [-6.508, -5.861, 19.34], [-5.19, -7.928, 19.28], [-3.872, -9.942, 19.431], [-2.614, -12.041, 19.319], [-1.292, -14.076, 19.348], [0.024, -7.968, 19.216], [-6.455, -10.019, 19.354], [-5.121, -12.045, 19.305], [-3.866, -14.094, 19.345], [-2.586, -16.154, 19.378], [0.002, -12.032, 19.398], [-6.45, -14.074, 19.354], [-5.157, -16.152, 19.398], [0.009, -16.14, 19.429], [0.006, -2.012, 21.374], [-2.579, -2.012, 21.374], [-1.287, -4.077, 21.374], [0.006, -6.142, 21.374], [-5.164, -2.012, 21.374], [-3.872, -4.077, 21.374], [-2.579, -6.142, 21.374], [-1.287, -8.208, 21.374], [0.006, -10.273, 21.374], [-6.457, -4.077, 21.374], [-5.164, -6.142, 21.374], [-3.872, -8.208, 21.374], [-2.579, -10.273, 21.374], [-1.287, -12.338, 21.374], [0.006, -14.404, 21.374], [-6.457, -8.208, 21.374], [-5.164, -10.273, 21.374], [-3.872, -12.338, 21.374], [-2.579, -14.404, 21.374], [-1.287, -16.469, 21.374], [-6.457, -12.338, 21.374], [-5.164, -14.404, 21.374], [-3.872, -16.469, 21.374], [-6.457, -16.469, 21.374], [-1.287, -1.323, 23.378], [-3.872, -1.323, 23.378], [-2.579, -3.388, 23.378], [-1.287, -5.454, 23.378], [-6.457, -1.323, 23.378], [-5.164, -3.388, 23.378], [-3.872, -5.454, 23.378], [-2.579, -7.519, 23.378], [-1.287, -9.584, 23.378], [0.006, -3.388, 23.378], [-6.457, -5.454, 23.378], [-5.164, -7.519, 23.378], [-3.872, -9.584, 23.378], [-2.579, -11.65, 23.378], [-1.287, -13.715, 23.378], [0.006, -7.519, 23.378], [-6.457, -9.584, 23.378], [-5.164, -11.65, 23.378], [-3.872, -13.715, 23.378], [-2.579, -15.78, 23.378], [0.006, -11.65, 23.378], [-6.457, -13.715, 23.378], [-5.164, -15.78, 23.378], [0.006, -15.78, 23.378]]}, "notes_on_the_results": {"warnings": ["The ceramic's top, from which the height is taken, is at its highest O, and 0.33 Å above the bare face's. Of the atoms in its outer 1 Å, 6 of 10 O have risen by 0.12 to 0.33 Å, 4 of 4 Ga have risen by 0.14 to 0.23 Å, 3 of 10 O have sunk by 0.32 to 0.48 Å and 3 of 3 La have sunk by 0.33 to 0.35 Å. The rest have kept their heights within 0.1 Å.", "Relaxed from where they part, the two sides would give 1.73 J/m². The work to part is less, since a side lies lower when it's relaxed as it was first made."]}, "run_times": ["search of a film's placings with PET-MAD (216 atoms): 397 s on 16 vCPUs (AMD EPYC).", "r²SCAN+rVV10 relaxation of a slab (216 atoms): 3,301 s on 60 vCPUs (Intel Xeon).", "r²SCAN+rVV10 relaxation of a slab, 5 runs (96 to 120 atoms): 88 to 4,349 s each on 16 vCPUs (AMD EPYC, Intel Xeon).", "r²SCAN+rVV10 levels of a slab (216 atoms): 296 s on 60 vCPUs (AMD EPYC)."]}